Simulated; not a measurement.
{"formula": "C23H34O3", "space_group": "P1", "property": "band gap", "method": {"name": "HSE06, without phonons or spin–orbit coupling, but for the values that name the coupling", "program": "dft", "known_error": "In our tests on crystals of molecules or rare-gas atoms, HSE06's gap was 2 to 4.6 eV narrower than our G₀W₀'s and 3.8 narrower than one measured band gap, though 0.3 above one edge of absorption."}, "notes": ["Coordinates of k are in the reciprocal axes of the conventional cell."], "structure": {"cell": {"a": 6.121, "b": 7.938, "c": 10.717, "alpha": 73.05, "beta": 81.6, "gamma": 70.25}, "sites": [["C", "1a", 0, 0, 0], ["C", "1a", 0.0031, 0.3289, 0.6705], ["C", "1a", 0.1944, 0.349, 0.597], ["C", "1a", 0.2496, 0.085, 0.4879], ["C", "1a", 0.2835, 0.5135, 0.5616], ["C", "1a", 0.3253, 0.434, 0.9353], ["C", "1a", 0.3567, 0.2026, 0.5342], ["C", "1a", 0.4291, 0.9706, 0.4041], ["C", "1a", 0.4512, 0.3235, 0.4133], ["C", "1a", 0.4946, 0.4684, 0.4653], ["C", "1a", 0.4972, 0.5323, 0.8656], ["C", "1a", 0.5428, 0.0804, 0.6336], ["C", "1a", 0.5434, 0.0862, 0.2892], ["C", "1a", 0.5927, 0.8962, 0.1301], ["C", "1a", 0.6408, 0.2132, 0.3337], ["C", "1a", 0.7251, 0.967, 0.2059], ["C", "1a", 0.7254, 0.3429, 0.2163], ["C", "1a", 0.7393, 0.8099, 0.0235], ["C", "1a", 0.8436, 0.4689, 0.7313], ["C", "1a", 0.8515, 0.9436, 0.9275], ["C", "1a", 0.8576, 0.2485, 0.1142], ["C", "1a", 0.8604, 0.0823, 0.1078], ["C", "1a", 0.9018, 0.8019, 0.2923], ["H", "1a", 0.0456, 0.7318, 0.2336], ["H", "1a", 0.0782, 0.0987, 0.9316], ["H", "1a", 0.1437, 0.8748, 0.0388], ["H", "1a", 0.1012, 0.1782, 0.4297], ["H", "1a", 0.1459, 0.6379, 0.5169], ["H", "1a", 0.1833, -0.0072, 0.5704], ["H", "1a", 0.1938, 0.5227, 0.9886], ["H", "1a", 0.2376, 0.4048, 0.8662], ["H", "1a", 0.3236, 0.5412, 0.6482], ["H", "1a", 0.303, 0.398, 0.3496], ["H", "1a", 0.3435, 0.8964, 0.3662], ["H", "1a", 0.4128, 0.3042, 1.0037], ["H", "1a", 0.4145, 0.6651, 0.7981], ["H", "1a", 0.4042, 0.18, 0.2237], ["H", "1a", 0.463, -0.0011, 0.7164], ["H", "1a", 0.4454, 1.0128, 0.0856], ["H", "1a", 0.5042, 0.5909, 0.3883], ["H", "1a", 0.5624, 0.8644, 0.4671], ["H", "1a", 0.5176, 0.7958, 0.1991], ["H", "1a", 0.5911, 0.5567, 0.9341], ["H", "1a", 0.5747, 0.4593, 0.1733], ["H", "1a", 0.6133, 0.1641, 0.6711], ["H", "1a", 0.687, 0.9841, 0.5921], ["H", "1a", 0.658, 0.4115, 0.5148], ["H", "1a", 0.6287, 0.7735, 0.971], ["H", "1a", 0.7128, 0.0686, 0.8824], ["H", "1a", 0.7885, 0.1278, 0.3946], ["H", "1a", 0.8226, 0.6987, 0.3528], ["H", "1a", 0.8323, 0.4075, 0.2485], ["H", "1a", 0.875, 0.6815, 0.0656], ["H", "1a", 0.9223, 0.7968, 0.7982], ["H", "1a", 0.9561, 0.3228, 0.0389], ["H", "1a", 0.9611, 0.2014, 0.6877], ["H", "1a", 0.9761, 0.8504, 0.3565], ["O", "1a", -0.0026, 0.866, 0.8289], ["O", "1a", 0.664, 0.4116, 0.7942], ["O", "1a", 0.8619, 0.6187, 0.7287]], "relaxed_in": "r²SCAN+rVV10", "starting_structure": "a measured one from the Crystallography Open Database"}, "values": {"band_gap_eV": 4.71, "gap_type": "indirect, but nearly direct", "valence_top_at": "Γ", "conduction_bottom_at": "zone-boundary point k = (0, 0.5, 0)", "least_direct_gap_eV": 4.74, "least_direct_gap_at": "zone-boundary point k = (0.5, 0, 0)", "band_gap_with_spin_orbit_eV": 4.71}, "ground_state": {"method": "r²SCAN+rVV10", "program": "dft", "energy_above_hull_meV_per_atom": 109, "band_gap_eV": 3.8, "magnetic_order": "none"}, "notes_on_the_results": {"notes": ["Spin–orbit coupling doesn't change the gap in r²SCAN on this structure, and so is taken not to change HSE06's.", "The remaining notes are on the crystal's structure and ground state.", "Its volume ends 7% smaller than in the measured structure from which it began. The calculation leaves out thermal and zero-point expansion."]}, "run_times": {"this_property": ["HSE06 single point with band energies (60 atoms, 12 k-points, bands at 7 k-points): 33 s on 16 vCPUs (AMD EPYC).", "r²SCAN single point, 2 runs (60 atoms): 10 s (24 k-points) and 32 s (90 k-points) on 16 vCPUs (AMD EPYC).", "r²SCAN single point with band energies, 3 runs (60 atoms, 24 k-points): from 13 s (bands at 15 k-points) to 38 s (bands at 117 k-points) on 16 vCPUs (AMD EPYC), summing to 87 s.", "r²SCAN+SOC single point with band energies (60 atoms, 24 k-points, with a search for the band edges over many further k-points): 96 s on 16 vCPUs (AMD EPYC).", "Together these used 69 vCPU-minutes.", "Of these, the runs added for a study of the band edges with spin–orbit coupling (methods run: r²SCAN, r²SCAN+SOC) used 60 vCPU-minutes.", "A calculation may also rest on runs that weren't added for it."]}}